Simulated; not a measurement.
{"formula": "Sc2FeSn2", "space_group": "C2/m", "property": "plasma frequency and Fermi velocity", "method": {"name": "r²SCAN", "program": "The DFT code and BoltzTraP2 26.3.1", "known_error": "In our tests on 28 metals, its plasma frequencies missed the measured ones by 13% in the median and were mostly too high, most of all in the magnets Fe and FeSn, at 1.7 and 2.6 times the measured."}, "notes": ["BoltzTraP2 interpolated the bands from 1060 irreducible k-points. The sums over the Fermi surface are at 300 K, without spin–orbit coupling. The plasma frequency is Drude's, unscreened. All electrons are taken to have one mean free path λ, which isn't calculated. Correlations that make electrons heavier are left out.", "These are the figures of the magnetic order that is given, and can change much with that order.", "The remaining notes are on the crystal's structure and ground state.", "r²SCAN puts the magnetic metals Cr, Fe and Co too low in energy beside many of their compounds, so one that has been made can seem unstable, most of all where that element is among its competing phases.", "r²SCAN can give a metal moments that are too large, or that the real one lacks, and can choose the wrong order."], "structure": {"cell": {"a": 10.645, "b": 4.318, "c": 10.378, "beta": 116.73}, "sites": [["Sc", "4i", 0.0219, 0, 0.3414], ["Sc", "4i", 0.1759, 0, 0.1024], ["Fe", "4i", 0.2913, 0, 0.6426], ["Sn", "4i", 0.35, 0, 0.416], ["Sn", "4i", 0.4675, 0, 0.1225]], "relaxed_in": "r²SCAN", "starting_structure": "a calculated one from the Open Quantum Materials Database"}, "values": {"plasma_frequency_eV": 1.92, "rms_fermi_velocity_1e5_m_per_s": 2.5, "resistivity_times_mean_free_path_1e-16_ohm_m2": 37.1, "lowest_plasma_frequency_eV": 0.84, "highest_plasma_frequency_eV": 2.54, "resistivity_times_mean_free_path_along_best_axis_1e-16_ohm_m2": 22.5, "resistivity_times_mean_free_path_along_worst_axis_1e-16_ohm_m2": 127}, "ground_state": {"method": "r²SCAN", "program": "dft", "energy_above_hull_meV_per_atom": 137, "magnetic_order": "antiferromagnetic"}, "notes_on_the_results": {"notes": ["The plasma frequency is 2.54 eV along b, 1.98 at 5° from a and 0.84 at 5° from the normal to the ab plane, with a root mean square of 1.92. On their own k-mesh, these sums have 0.48 states per eV and atom at the Fermi level.", "The resistivity times λ is 22.5 × 10⁻¹⁶ Ω m² along b, 35.1 at 5° from a and 127 at 5° from the normal to the ab plane, with a harmonic mean of 37.1."]}, "run_times": {"this_property": ["r²SCAN single point with band energies, 9 runs (20 atoms, 256 k-points, spin-polarised): from 69 s (bands at 60 k-points) to 5.0 min (bands at 320 k-points) on 16 vCPUs, summing to 29 min.", "BoltzTraP2, band interpolation and Boltzmann transport, 4 runs (20 atoms, 22 bands): from 3 s (60 irreducible k-points) to 7 s (1,060 irreducible k-points) on 4 vCPUs (AMD EPYC), summing to 17 s.", "Together these used 7.7 vCPU-hours."]}}